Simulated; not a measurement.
{"formula": "MgCo6P4", "space_group": "P-6m2", "property": "phonon-limited electrical resistivity", "method": {"name": "An attempt at harmonic phonons and their coupling to the electrons by linear response in r²SCAN, without spin–orbit coupling, and then at the Boltzmann equation, whose result our own script scales to the converged plasma energy", "program": "dft", "known_error": "In our tests it gave 0.35 to 1.6 times the measured resistivities of 37 compounds, and typically 0.85 times."}, "notes": ["Spin fluctuations are left out, and if they are strong here they would add to the resistivity."], "caution": "Some of these results are doubtful; see the notes after them.", "values": {"resistivity_300K_microohm_cm": null}, "structure": {"cell": {"a": 6.501, "c": 3.355}, "sites": [["Mg", "1a", 0, 0, 0], ["Co", "3j", 0.5353, 0.4647, 0], ["Co", "3k", 0.1995, 0.8005, 0.5], ["P", "1c", "1/3", "2/3", 0], ["P", "3k", 0.8148, 0.1852, 0.5]], "relaxed_in": "r²SCAN", "starting_structure": "a measured one from the Crystallography Open Database"}, "ground_state": {"method": "r²SCAN", "program": "dft", "energy_above_hull_meV_per_atom": 0, "magnetic_order": "ferromagnetic", "kind_of_order_is_decided_in_this_method": false}, "notes_on_the_results": {"notes": ["No value is given. The ground state has moments, which a run in PBEsol didn't keep, and this calculation is of the crystal without them.", "The run's numbers follow all the same. They may be far off.", "The DFT code relaxed the crystal again in r²SCAN, where its volume is 0.5% smaller. Linear response gave its harmonic phonons and their coupling to the electrons, on a mesh that stands for a supercell 13 Å wide. The electrons' smearing of 0.4 eV, with which the phonons were calculated, can hide a weak charge-density wave. For the sums over the Fermi surface, the phonons and their coupling were interpolated onto a much denser mesh.", "By the Boltzmann equation, phonons give a perfect crystal 62.9 μΩ cm at 300 K, as the inverse of its mean conductivity. It is 68.4 in the plane of a and b, and 54.2 along c.", "Carriers, in r²SCAN: a plasma energy of 2.56 eV, 0.65 states per eV per atom at the Fermi level, and a root mean square speed of 0.21 × 10⁶ m/s. The plasma energy is a root mean square over directions. It is 2.44 in the plane of a and b, and 2.78 along c. The density of states is averaged over much less than 0.1 eV, and a mean over that range differs from it.", "Scattering: λ = 0.36, and λ_tr = 0.40 with each collision counted by how much it turns the current. Half of λ_tr comes from phonons under 25.8 meV. The lifetime, by Drude's formula, is 11.9 fs.", "In μΩ cm, the resistivity is 1207 λ_tr over the square of the plasma energy in eV, times 0.90 for how fully 300 K excites the phonons, and times 0.96 for the rest: the current favours the states that scatter least, and the bands change within kT of the Fermi level. With only the temperature and the phonons' excitation changed, as in Ziman's formula, it rises by 0.398% per K at 300 K, and falls to 6.21 μΩ cm at 77 K, where that formula errs high. Half of the resistivity at 77 K comes from phonons under 19.9 meV.", "The mean free path, weighted by the current, is 3.28 nm. A square wire 8 nm wide along c, the best of three directions at right angles, would have 69.9 μΩ cm, if its walls scatter every electron diffusely. Wires in other directions may differ: in our two tests on cubic metals, they gave up to 7% more in NiAl, and about twice as much in ReO₃.", "By Drude's formula, the resistivity is scaled from the plasma energy on the Fermi surface's mesh to the converged one. The mean free path isn't scaled, and its change with the mesh isn't given. With an eighth of the points on the mesh for the Fermi surface, the resistivity comes out within 1%, and the wire's differs by under 1%. The full mesh's density of states is within 3% of the converged one. The phonons' own mesh wasn't refined.", "The remaining notes are on the crystal's structure and ground state.", "The magnetic order is undecided, since the lowest states are too close to rank with confidence. DFT often gives a metal weak moments that the real one lacks, so this one's may not be real."]}, "run_times": {"this_property": ["r²SCAN single point, 2 runs (11 atoms): 7 s (112 k-points) and 21 s (960 k-points) on 4 vCPUs.", "r²SCAN relaxation (11 atoms, 396 k-points, 6 steps): 12 s on 16 vCPUs (AMD EPYC).", "r²SCAN DFPT electron–phonon coupling with its ground state, Boltzmann resistivity and Eliashberg equations (11 atoms, 432 k-points, 16-point q-mesh, 5,488-point fine k- and q-mesh): 12 min on 60 vCPUs (Intel Xeon).", "Together these used 12 vCPU-hours."]}}